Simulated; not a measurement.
{"formula": "LaScSe2", "space_group": "R3m", "property": "orbital make-up of the electronic states", "method": {"name": "r²SCAN, with Löwdin's projections of the states", "program": "our DFT code", "known_error": "In our tests on 61 crystals, our DFT code and VASP agreed within 0.05 eV on a centre and 1 point on a share nine times in ten, but another choice of orbitals often changes a share by 10 to 60% of itself, and typically moves a centre by 0.1 eV, or by 0.3 for an early metal's d and 0.7 for a metal's p."}, "notes": ["Our DFT code projects the states on free atoms' orbitals, made orthogonal by Löwdin's method, and our own script averages over energy, so counts and shares are approximate.", "A shell's centre is the mean energy of the middle 80% of its filled states, over all its element's atoms, and its marks are the means around their 10% and 90% points. Its count includes its share of the bonds, so a formally empty shell has one too.", "Energies are from the Fermi level, and states are counted down to −12 eV, or −17 for La 5d, Sc 3d and Se 4p. A shell may have gaps between its marks, so its centre is a mean and needn't be a level. Weight in a distant band can pull a mark far out, and the centre too.", "Densities of states are of both spins, and are converged to about 5%, except beside narrow peaks and in dips. Those at the Fermi level are averaged over about 0.1 eV, so beside a steep edge they take in its tail.", "The rest of the states lies in shells that aren't named, such as most elements' outer s, or in no orbital, as between the atoms. Most metals' empty p shells aren't projected on, so their neighbours' counts and shares take in part of that weight.", "The d shells of La and Sc are wide enough to take in part of the neighbours' states, so their weight in the filled states and at the Fermi level can be too high.", "The f shell of La is empty in the free atom, so its count is mixed in from other states, and its weight in the filled states and at the Fermi level depends much on the projection.", "These states are calculated without spin–orbit coupling, which would split Se 4p."], "structure": {"cell": {"a": 3.985, "c": 21.323}, "sites": [["La", "3a", 0, 0, 0], ["Sc", "3a", 0, 0, 0.1754], ["Se", "3a", 0, 0, 0.5747], ["Se", "3a", 0, 0, 0.7656]], "relaxed_in": "r²SCAN", "starting_structure": "a calculated one from the Alexandria database"}, "values": {"filled_shells": {"La 5d": {"electrons_per_atom": 2.2, "centre_eV": null, "lower_mark_eV": null, "upper_mark_eV": -0.4}, "La 4f": {"electrons_per_atom": 0.2, "centre_eV": -2.68, "lower_mark_eV": -5.2, "upper_mark_eV": -0.2}, "Sc 3d": {"electrons_per_atom": 1.8, "centre_eV": -3.31, "lower_mark_eV": null, "upper_mark_eV": -0.4}, "Se 4p": {"electrons_per_atom": 4.6, "centre_eV": -4.64, "lower_mark_eV": -5.9, "upper_mark_eV": -3.6}}, "states_at_the_fermi_level_per_eV_per_atom": 0.34, "mean_states_per_eV_per_atom_in_ranges_from_the_fermi_level": {"−1.5 to 0 eV": 0.33, "−0.3 to 0 eV": 0.24, "0 to 0.3 eV": 0.52, "0 to 1.5 eV": 1.29}, "shares_at_the_fermi_level_percent": {"Sc 3d": 43, "La 5d": 37, "La 4f": 9, "Se 4p": 4, "the rest": 7}, "states_at_the_fermi_level_per_eV_per_atom_of_its_element": {"La 5d": 0.49, "La 4f": 0.12, "Sc 3d": 0.59, "Se 4p": 0.028}}, "ground_state": {"method": "r²SCAN", "program": "our DFT code", "energy_above_hull_meV_per_atom": 59, "magnetic_order": "none"}, "notes_on_the_results": {"notes": ["Part of La 5d lies far down, among the s bands, which pull its lower mark down to −9.3 eV, and can pull its centre too, which comes out at −2.93 eV, so neither is given as a value.", "Part of Sc 3d lies far down, among the s bands, which pull its lower mark down to −8.4 eV, so that isn't given as a value.", "Within 1.5 eV of the Fermi level the density of states, per eV and atom and averaged over about 0.1 eV, is highest (3.26) at the upper end of that range. Unaveraged, it is under 0.002, as in a gap or a very light band, from about −2.88 to −1.48 eV."]}, "run_times": {"this_property": ["Our DFT code, r²SCAN single point with density of states (4 atoms, 10×10×10 k-mesh, 19×19×19 k-mesh for the density of states): 32 s on 16 vCPUs (Intel Xeon)."]}}